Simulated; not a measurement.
{"formula": "Hf3SiO8", "space_group": "I-42m", "property": "point defect", "of": {"defect": "F on O's site", "site": ["O", "8i", 0.19, 0.19, 0.1614]}, "method": {"name": "r²SCAN supercell at one k-point, searched from several starting structures in PBEsol, relaxed in VASP, given its energies by single points in our DFT code, corrected for its size, and set against HSE06's band edges", "program": "VASP 6.6.1 for the supercells' structures, with our DFT code for their energies, our DFT code for the band edges and the permittivity, and pydefect 0.10.1 for the correction", "known_error": "Twenty donors' levels were 0.15 eV from measured ones on average, but the seven deeper than 0.1 eV were 0.4 off and the worst 1.4; formation energies were 0.5 eV off for Schottky and Frenkel pairs, nearly all in halides, and a like calculation of neutral oxygen vacancies was 0.8 eV off. All those tests but the oxygen vacancies' had VASP's energies for the supercells, and not our DFT code's. The cells weren't relaxed again in our DFT code, which would usually change the energies only slightly. A capture's relaxation and emission peak are more sensitive to that."}, "notes": ["The remaining notes are on the crystal's structure and ground state.", "The gap in r²SCAN is typically 20 to 30% too narrow, by our tests."], "caution": "Some of these results are doubtful; see the notes after them.", "structure": {"cell": {"a": 4.934, "c": 10.405}, "sites": [["Hf", "2a", 0, 0, 0], ["Hf", "4d", 0, 0.5, 0.25], ["Si", "2b", 0, 0, 0.5], ["O", "8i", 0.19, 0.19, 0.1614], ["O", "8i", 0.2026, 0.2026, 0.4162]], "relaxed_in": "r²SCAN", "starting_structure": "an ordered model of a disordered alloy, made by putting other elements into a structure from the Materials Project or the Crystallography Open Database and relaxing it with the learned potential PET-OMat"}, "values": {"host_band_gap_eV": 6.32, "stable_charges": [1, 0], "further_charges_may_be_stable": true, "transition_levels": [{"charges": "+1/0", "above_valence_band_eV": 5.42, "below_conduction_band_eV": 0.9, "kind": "electron localised at the defect"}], "formation_energy_with_fermi_level_at_valence_band_top_eV": {"+1": -3.57, "0": 1.84}, "formation_energy_with_fermi_level_in_mid_gap_eV": -0.42, "growth_for_these_energies": {"favours_the_defect": "most", "chemical_potentials_from_elements_at_0_K_eV": {"F": -4.56, "O": -4.65}, "in_equilibrium_with": ["the phases into which the crystal would decompose, in its place", "elemental Si", "solid HfO₂ from the Materials Project", "solid HfF₄ from the Materials Project"]}, "unpaired_electrons": {"+1": 0, "0": 1}, "capture_of_a_carrier": {"charge_before": 0, "captures": "hole", "zero_phonon_line_eV": 5.42, "relaxation_energy_eV": 1.05, "mean_phonon_energy_meV": 66, "huang_rhys_factor": null, "classical_barrier_to_nonradiative_capture_eV": 4.52, "emission_peak_if_radiative_eV": 4.36, "emission_width_at_300_K_eV": 0.67}}, "ground_state": {"method": "r²SCAN", "program": "our DFT code", "energy_above_hull_meV_per_atom": 58, "magnetic_order": "none"}, "notes_on_the_results": {"notes": ["Charges from +1 to −3 were calculated, in a supercell of 96 atoms whose images lie 9.9 Å apart. There, at one mean-value k-point, away from Γ, VASP relaxed 19 defect structures with PBEsol, and then, with r²SCAN, the best at each charge that the defect held. A relaxation stops, often at its first step in the second functional, once it is predicted to gain under 4 meV more in the first or 8 meV in the second, and that gain is counted. One that runs out of steps may have up to 50 meV left. The size correction (after Kumagai and Oba) uses a static permittivity of 15 to 22 by axis. Of two sites it is on the one that is lowest at a charge of +1, by 0.21 eV in PBEsol. Its other charges were started only there, and on another site its levels may differ.", "Aligned by the mean electrostatic potential, HSE06's valence-band top lies 0.74 eV below r²SCAN's, and its conduction-band bottom 0.46 eV above r²SCAN's, whose gap is 5.11 eV with the supercell's settings. These values leave out spin–orbit coupling, which hardly changes the ground state's gap. Unless it is said below, a deep level stays put while those edges move, so its depth changes by that edge's shift.", "The formation energies and levels are from single points in our DFT code with r²SCAN, at the same k-point, on the structures that VASP relaxed: the perfect cell's and the defect's at charges of +1, 0, −1, −2 and −3, and also as the trapped electron distorts it. The elements' energies are our DFT code's too, as the chemical potentials are. The structures, the spins, the orbitals that decide which states count and the relaxation that follows a capture are VASP's. So are r²SCAN's own gap and band edges above, and the energy by which the perfect crystal traps a carrier, which therefore compares only roughly with the energies here.", "At the level (+1/0) the electron is localised on a pair of Hf that were 3.40 Å apart. Its energy is taken from the orbital that it fills, in the distorted cell with that orbital empty, since r²SCAN would spread it out, and moves with the conduction-band bottom from r²SCAN to HSE06.", "At a charge of +1, it has 3 Hf at 2.13 to 2.30 Å and 4 O at 2.56 to 2.59 Å, where O had 3 Hf at 2.02 to 2.14 Å and 4 O at 2.59 to 2.65 Å. At a charge of −3, it has 3 Hf at 2.10 to 2.54 Å, 1 Si at 2.42 Å and 3 O at 2.51 Å, where O had 3 Hf at 2.02 to 2.14 Å and 2 O at 2.66 to 2.71 Å, and lies 0.6 Å off the site, and one O atom has moved 0.9 Å away from the defect's site. At a charge of 0 the defect has the localised electron. It is shared by two Hf, which close from 3.40 to 3.11 Å and hold 45% and 29% of its orbital.", "These energies put the crystal 58 meV per atom above its competing phases of other formulas, so it is taken as level with them, which narrows the chemical potentials' range or fixes them.", "At a charge of 0 the defect can capture a hole from the valence-band top, which frees 5.42 eV. The atoms then move, by 10.3 amu^½ Å in mass-weighted distance, and give 1.05 eV to phonons, so the emission peaks at 4.36 eV. Of that relaxation, 0.33 eV is the correction for the cell's size, mostly for the ions' polarisation beyond it. The motion and its forces are only those within the cell. By the forces that set off that motion, the phonons' mean energy is 66 meV, and so the Huang–Rhys factor is 16. That makes the band 0.62 eV wide at half its height in the cold, and 0.67 eV at 300 K. The two states' parabolas cross 4.5 eV up, which is the classical barrier to capture without light. Any error in HSE06's gap passes into these energies. Stiff modes rule the phonons' mean energy, and far softer ones the atoms' motion, so that Huang–Rhys factor can't be trusted. The hole is taken from its band's edge, though by this method it first traps itself in this crystal, by 0.67 eV, which would lower the zero-phonon line by as much. In our tests in GaN, this method's emission peaks were 0.15 to 0.9 eV too low.", "A charge more negative than −1 would be unusual for this defect, and isn't counted. Its last electrons may be trapped on the host's atoms beside it. By this method an electron also traps itself in the perfect crystal, by 0.60 eV, so no more than the rest of its depth binds it to the defect. Whether a charge more negative than 0 is stable isn't known, since that turns on an energy that this method can't give.", "These numbers aren't settled, and are only for information. With the Fermi level at the valence-band top, the formation energy came out at 8.34 eV at a charge of −1, 14.06 eV at −2 and 19.97 eV at −3. Counted from the valence-band top, the runs put the level (0/−3) at 6.04 eV.", "F₂ and O₂ are taken as no richer than at 1000 K and 1 bar, and all else is at 0 K. With the Fermi level less than 3.57 eV above the valence-band top its energy is below zero, so it would form until it had pushed the Fermi level back. No growth is in equilibrium with so unstable a crystal. Its own atoms' chemical potentials are on average 0.06 eV higher than those that are used, and one element's may be several times that, which would shift the formation energies, but not the levels.", "Only the nearest neighbours are listed, so longer bonds may be left out. HSE06 often makes so wide a gap too narrow, by a few tenths of an eV or, in the widest, by over 2 eV, so levels may lie further from one edge or both than is given, and one just inside the true gap may be missed. The edges' error also passes into the formation energies of charged states, and of those with a shallow or localised carrier."]}, "run_times": {"this_property": ["Our DFT code, HSE06 single point with band energies (12 atoms, 75 k-points, bands at 5 k-points): 48 s on 16 vCPUs (AMD EPYC).", "Our DFT code, r²SCAN single point with band energies, 2 runs (12 atoms, 147 k-points): 10 s (bands at 4 k-points) and 24 s (bands at 18 k-points) on 4 vCPUs.", "Our DFT code, r²SCAN DFPT Γ-point phonons, permittivity and Born charges with their ground state (12 atoms, 75 k-points, further k-points of its own for the field's response): 17 s on 16 vCPUs (AMD EPYC).", "pydefect, finite-size charge corrections, 27 runs: 2 to 4 s each on 4 vCPUs, summing to 65 s.", "Our DFT code, r²SCAN single point, 7 runs (96 atoms, 1 k-point): from 53 s (charged cell) to 3.5 min (spin-polarised, charged cell) on 4 vCPUs (Intel Xeon), summing to 11 min.", "Its runs, timed or not, include those on the perfect crystal, and any on an element, but not those behind its hull of competing phases."]}}